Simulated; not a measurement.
{"formula": "MgCrSe2", "space_group": "P4/mmm", "property": "relaxed structure and formation energy", "method": {"name": "r²SCAN", "program": "dft", "known_error": "On magnetic metals in our tests, it missed measured formation enthalpies by 0.08 eV per atom and volumes by 2% on average. Its competing phases and elements may have used any of our builds. Put on one zero, their energies agreed within 0.13 meV per atom in nine of ten, but about one magnetic run in fifty ended in another state."}, "notes": ["A learned potential took the relaxation's first steps, and DFT finished it. No distortion of lower symmetry was looked for, except any that an order of spins or orbitals brings, so the crystal may be unstable against one.", "The hull is built from a list of measured and predicted phases of these elements, in the same method. Most of those were relaxed by a learned potential and then loosely by DFT, which in a few left the potential's cell as it was.", "In our tests the cohesive energies of 22 transition metals missed by 0.4 eV per atom on average, and a compound carries its elements' errors in proportion.", "The states at the Fermi level are averaged over about 0.1 eV.", "A label such as Se1 counts that element's sites, in the structure's order.", "The formation energy is relative to hcp Mg, antiferromagnetic bcc Cr and trigonal Se.", "Our list of phases has no other structure of this formula, so none was compared.", "Without a U, r²SCAN can turn an insulating sulfide or selenide with moments into a metal, as r²SCAN did GaV₄S₈ in our tests, though most such metals had no gap in HSE06 either.", "r²SCAN can give a metal moments that are too large, or that the real one lacks, and can choose the wrong order.", "r²SCAN puts the magnetic metals Cr, Fe and Co too low in energy beside many of their compounds, so this crystal's energy above the hull may be too high."], "caution": "Some of these results are doubtful; see the notes after them.", "values": {"formation_energy_eV_per_atom": -1.071, "energy_above_hull_meV_per_atom": 27, "cohesive_energy_eV_per_atom": 3.63, "band_gap_eV": 0.0, "states_at_fermi_level_per_eV_per_atom": 0.2, "unenhanced_sommerfeld_coefficient_mJ_per_K2_per_mol_of_atoms": 0.47, "density_g_per_cm3": 4.95, "volume_Å3_per_atom": 19.63, "magnetic_order": "antiferromagnetic", "kind_of_order_is_decided_in_this_method": true, "net_moment_μB_per_formula_unit": 0.0, "dimensions_of_bonding": 3, "is_polar": false, "nearest_neighbours_Å": {"Cr–Se": 2.7, "Mg–Se": 2.7}, "neighbours": {"Mg": "6 Se at 2.70 Å [MgSe₆ octahedron]", "Cr": "6 Se at 2.70 Å [CrSe₆ octahedron]", "Se1": "4 Cr at 2.70 Å and 2 Mg at 2.70 Å", "Se2": "4 Mg at 2.70 Å and 2 Cr at 2.70 Å"}, "shortest_distances_of_other_pairs_Å": {"Mg–Mg": 3.81, "Cr–Cr": 3.81, "Mg–Cr": 3.81}, "lowest_mixture_of_other_formulas": [{"formula": "MgSe", "space_group": "P6_3mc", "share_of_atoms": 0.5, "formation_energy_eV_per_atom": -1.473, "structure_is_from": "the Materials Project"}, {"formula": "Cr3Se4", "space_group": "C2/m", "share_of_atoms": 0.438, "formation_energy_eV_per_atom": -0.826, "structure_is_from": "the Materials Project"}, {"formula": "Cr", "share_of_atoms": 0.062}], "energy_above_that_mixture_meV_per_atom": 27}, "structure": {"cell": {"a": 3.815, "c": 5.395}, "sites": [["Mg", "1a", 0, 0, 0], ["Cr", "1d", 0.5, 0.5, 0.5], ["Se", "1b", 0, 0, 0.5], ["Se", "1c", 0.5, 0.5, 0]], "relaxed_in": "r²SCAN", "before_relaxation": {"source": "a calculated one from the Alexandria database", "space_group": "P4/mmm", "cell": {"a": 3.845, "c": 5.392}, "sites": [["Mg", "1a", 0, 0, 0], ["Cr", "1d", 0.5, 0.5, 0.5], ["Se", "1b", 0, 0, 0.5], ["Se", "1c", 0.5, 0.5, 0]]}}, "notes_on_the_results": {"notes": ["Through its 6 Se, Mg shares edges with 4 Mg and 8 Cr, and corners with 6 Mg (Mg–Se–Mg 180°). Through its 6 Se, Cr shares edges with 8 Mg and 4 Cr, and corners with 6 Cr (Cr–Se–Cr 180°).", "The MgSe in the mixture lies 11 meV per atom below a measured form, which is in space group Fm-3m (COD 9008673).", "The Cr ions lie on a symmetry axis and, by a rough count from the net moment, may have their d level partly filled, and no run started from a Jahn–Teller distortion that alternates from ion to ion. So r²SCAN could have missed a gap that needs such a distortion, or an order of the orbitals or charges."]}, "run_times": {"relaxation_and_ground_state": ["The learned potential PET-OMat, first guess at the structure, which DFT may not use (4 atoms): 15 s on 4 vCPUs (AMD EPYC).", "r²SCAN single point, 9 runs (spin-polarised): from 7 s (4 atoms, 108 k-points) to 29 s (16 atoms, 144 k-points, light settings) on 4 vCPUs (AMD EPYC), summing to 1.9 min.", "r²SCAN single point (8 atoms, 1,296 k-points, spin-polarised): 12 s on 16 vCPUs (AMD EPYC).", "r²SCAN relaxation (4 atoms, 490 k-points, spin-polarised, 5 steps): 14 s on 4 vCPUs (AMD EPYC).", "r²SCAN relaxation, 2 runs (spin-polarised, 4 steps): 12 s (4 atoms, 2,592 k-points) and 18 s (8 atoms, 1,296 k-points) on 16 vCPUs (AMD EPYC).", "r²SCAN single point with band energies (8 atoms, 1,296 k-points, bands at 153 k-points, spin-polarised): 21 s on 16 vCPUs (AMD EPYC).", "Together these used 26 vCPU-minutes."]}}